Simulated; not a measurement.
{"formula": "YInO3", "space_group": "P6_3/mmc", "property": "large polarons", "method": {"name": "r²SCAN, by Fröhlich's model and Feynman's solution of it, from the band masses, the Born charges and the vibrations at Γ", "program": "dft", "known_error": "In our tests on six simple semiconductors and halides, the electrons' coupling lay within 20% of the value that follows from measurements in five (listed by Devreese, arXiv:cond-mat/0004497) and was half of it in CuCl (whose measured phonon we took from memory), and holes, edges of d or f bands and compounds of Pb, Bi or Po weren't tested."}, "notes": ["The remaining notes are on the crystal's structure and ground state.", "The gap in r²SCAN is typically 20 to 30% too narrow, by our tests."], "caution": "Some of these results are doubtful; see the notes after them.", "structure": {"cell": {"a": 3.639, "c": 12.33}, "sites": [["Y", "2a", 0, 0, 0], ["In", "2c", "1/3", "2/3", 0.25], ["O", "2b", 0, 0, 0.25], ["O", "4f", "1/3", "2/3", 0.0789]], "relaxed_in": "r²SCAN", "starting_structure": "a calculated one from the Alexandria database"}, "values": {"electron_frohlich_coupling": null, "electron_polaron_binding_meV": null, "electron_polaron_mass_m_e": null, "hole_frohlich_coupling": null, "hole_polaron_binding_meV": null, "hole_polaron_mass_m_e": null, "mean_longitudinal_polar_phonon_meV": null}, "ground_state": {"method": "r²SCAN", "program": "dft", "energy_above_hull_meV_per_atom": 26, "magnetic_order": "none"}, "notes_on_the_results": {"notes": ["A vibration at Γ is too near zero to tell whether the crystal would distort. It lies at 32i cm⁻¹, and its kinetic energy is 64% O and 34% Y. The model can't be solved with that vibration. ε∞, which doesn't depend on the vibrations, is 4.01.", "The remaining notes are on the crystal's structure and ground state.", "Another structure of this formula, a measured one (COD 4031663) in space group P6_3cm, lies 22 meV per atom below the crystal."]}, "run_times": {"this_property": ["r²SCAN DFPT Γ-point phonons, permittivity and Born charges with their ground state (10 atoms, 192 k-points, further k-points of its own for the field's response): 27 s on 16 vCPUs (Intel Xeon).", "r²SCAN single point with band energies, 5 runs (10 atoms, 98 k-points): from 6 s (bands at 6 k-points) to 14 s (bands at 99 k-points) on 4 vCPUs (Intel Xeon), summing to 49 s.", "Together these used 10 vCPU-minutes."]}}